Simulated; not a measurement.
{"formula": "Cd2ZnO3", "space_group": "Imm2", "property": "point defect", "of": {"defect": "Li on Zn's site"}, "method": {"name": "DD-RSH-CAM supercell at one k-point, with the atoms held where r²SCAN left them after a search in PBEsol, and corrected for its size", "program": "VASP 6.6.1, with our DFT code for the band gap and the permittivities, and pydefect 0.10.1 for the correction", "known_error": "Four deep acceptors' levels were 0.4 to 1.2 eV deeper than measured."}, "notes": ["This Li has no valence electron left to give once the defect's charge is −1, so at +1 the further holes are on the host's atoms. Only the nearest neighbours are listed, so longer bonds may be left out.", "In our tests on nine oxides of Zn, Cd or main-group metals, DD-RSH-CAM's gap was always wider than the measured one, by 0.7 eV on average. So this gap may be too wide, and levels may lie nearer one edge or both than is given.", "The remaining notes are on the crystal's structure and ground state.", "The gap of an oxide of Zn, Cd, In or tetravalent Sn in r²SCAN is often half the real one."], "caution": "Some of these results are doubtful; see the notes after them.", "structure": {"cell": {"a": 3.42, "b": 10.414, "c": 4.924}, "sites": [["Cd", "4d", 0, 0.3369, 0], ["Zn", "2a", 0, 0, 0.0044], ["O", "2b", 0, 0.5, 0.7157], ["O", "4d", 0, 0.1548, 0.7773]], "relaxed_in": "r²SCAN", "starting_structure": "a calculated one from the Alexandria database"}, "values": {"host_band_gap_eV": 1.78, "stable_charges": [1, -1], "transition_levels": [{"charges": "+1/-1", "above_valence_band_eV": 0.97, "below_conduction_band_eV": 0.82}]}, "ground_state": {"method": "r²SCAN", "program": "our DFT code", "energy_above_hull_meV_per_atom": 77, "magnetic_order": "none"}, "notes_on_the_results": {"notes": ["Those differ slightly, which adds to the error of any difference between the runs, and can by itself fail a check.", "Charges from +1 to −1 were calculated, in a supercell of 54 atoms whose images lie 10.3 Å apart. There, at one mean-value k-point, away from Γ, VASP relaxed ten defect structures with PBEsol, and then, with r²SCAN, the best at each charge that the defect held. A relaxation stops, often at its first step in the second functional, once it is predicted to gain under 4 meV more in the first or 8 meV in the second, and that gain is counted. One that runs out of steps may have up to 50 meV left. The size correction (after Kumagai and Oba) uses a static permittivity of 11.1 to 11.8 by axis, from our DFT code's perturbation theory with r²SCAN. That functional gives this crystal a direct gap of only 0.23 eV, so the permittivity is a rough one, from a coarse k-mesh that avoids the points of high symmetry.", "VASP then ran DD-RSH-CAM on two of the defect's structures and on the perfect cell, with the atoms held. Those are the states that were stable in r²SCAN or might become so, and the hybrid hasn't tested any other charge. The valence-band top is the perfect cell's highest level, moved by r²SCAN's step from its k-point to the true top, and the gap of 1.8 eV is DD-RSH-CAM's by our DFT code. DD-RSH-CAM's share of exact exchange falls from 100% at short range to 13% at long range, which is the inverse of the crystal's electronic permittivity, and is half way between at 0.4 Å.", "As the Fermi level rises through the gap, the defect's charge goes from +1 to −1. (+1/−1) lies 0.97 eV above the valence-band top and 0.82 eV below the conduction-band bottom. It takes more than one electron at once (negative U), and there the charge 0 lies 0.81 eV higher by a hydrogen-like estimate.", "Counting from the valence-band top, the study from r²SCAN's energies, in HSE06's gap of 1.3 eV, has (+1/−1) at 0.24 eV. That puts (+1/−1) 1.02 eV below HSE06's conduction-band bottom.", "At a charge of −1, it has 4 O at 1.94 to 2.05 Å, where Zn had 4 O at 1.96 to 2.00 Å. At a charge of +1, it has 4 O at 1.93 Å, where Zn had 4 O at 1.96 to 2.00 Å, and lies 0.4 Å off the site, and 2 O atoms have moved 0.9 Å off their sites, and two O have formed a bond of 1.52 Å.", "At a charge of +1, DD-RSH-CAM leaves a force of 1.2 eV/Å, net of any in the perfect cell, on an atom, so that state might gain up to some tenths of an eV by relaxing."]}, "run_times": {"this_property": ["Our DFT code, r²SCAN DFPT permittivity and Born charges with their ground state (6 atoms, 480 k-points, 2,592-point k-mesh for the density and further k-points of its own for the field's response): 49 s on 16 vCPUs (AMD EPYC).", "Our DFT code, RPA@r²SCAN dielectric matrix at one q-point with its ground state (6 atoms, 9 k-points, 787 empty bands, 150 eV screening cutoff): 17 s on 4 vCPUs (AMD EPYC).", "Our DFT code, DD-RSH-CAM single point (6 atoms, 243 k-points): 66 s on 16 vCPUs (AMD EPYC).", "Our DFT code, r²SCAN single point (6 atoms, 120 k-points): 5 s on 4 vCPUs (Intel Xeon 6975P-C).", "Our DFT code, HSE06 single point (6 atoms, 243 k-points): 35 s on 16 vCPUs (AMD EPYC).", "Our DFT code, r²SCAN single point with band energies (6 atoms, 243 k-points, bands at 4 k-points): 11 s on 4 vCPUs (Intel Xeon 6975P-C).", "Our DFT code, r²SCAN DFPT permittivity and Born charges with their ground state (6 atoms, 135 k-points): 6.2 min on 4 vCPUs (AMD EPYC 7R32).", "Our DFT code, r²SCAN DFPT Γ-point phonons with their ground state (6 atoms, 135 k-points): 12 min on 4 vCPUs (Intel Xeon 6975P-C).", "pydefect, finite-size charge corrections, 13 runs: 2 to 3 s each on 4 vCPUs, summing to 37 s.", "Its runs, timed or not, include those on the perfect crystal, and the semilocal search for the defect's structures."]}}